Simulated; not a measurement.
{"formula": "FeCoAl2", "space_group": "P4/mmm", "property": "magnetic moments under pressure", "method": {"name": "r²SCAN, from cells of slightly less and more volume with the shape and atoms relaxed, at 0 K", "program": "dft", "known_error": "In our tests of r²SCAN on three strongly magnetic metals, the net moment's fall with pressure was within 12% of the measured one in two of them, but three times too small in YFe₂, and in 29 crystals whose d ln m/d ln V was 1 or more, another meta-GGA found no magnetic order in half, and typically differed by a factor of two in the rest."}, "notes": ["The remaining notes are on the crystal's structure and ground state.", "r²SCAN puts the magnetic metals Cr, Fe and Co too low in energy beside many of their compounds, so one that has been made can seem unstable, most of all where that element is among its competing phases.", "r²SCAN can give a metal moments that are too large, or that the real one lacks, and can choose the wrong order."], "caution": "The crystal's structure or ground state is in some doubt; see the notes after the results.", "structure": {"cell": {"a": 4.066, "c": 2.848}, "sites": [["Fe", "1a", 0, 0, 0], ["Co", "1c", 0.5, 0.5, 0], ["Al", "2e", 0, 0.5, 0.5]], "relaxed_in": "r²SCAN", "starting_structure": "a calculated one from the Open Quantum Materials Database"}, "values": {"log_moment_slope_with_log_volume": 3.9, "hydrostatic_bulk_modulus_GPa": 130}, "ground_state": {"method": "r²SCAN", "program": "dft", "energy_above_hull_meV_per_atom": 44, "magnetic_order": "ferrimagnetic"}, "notes_on_the_results": {"notes": ["With 2% less and more volume (steps of 0.02 in ln V), and the shape and atoms relaxed, in the same magnetic order, the pressure changes by +2.61 and −2.59 GPa, which is a bulk modulus of 130 GPa. Each 1% of volume changes a by 0.30% and c by 0.40%.", "The integral of the spin density's size, which is 0.73 μB per atom, changes by −8.80% when squeezed and by +6.78% when stretched, so d ln m/d ln V is 3.90. The net moment changes by −0.048 and +0.029 μB per formula unit.", "The remaining notes are on the crystal's structure and ground state.", "Another structure of this formula, one built by analogy with a form of CoNiAl₂, in space group P4/mmm too but with its atoms arranged differently, lies 29 meV per atom below the crystal."]}, "run_times": {"this_property": ["r²SCAN relaxation in a fixed cell, 7 runs (4 atoms, 4,320 k-points, spin-polarised, 1 step): 7 to 13 s each on 16 vCPUs (AMD EPYC), summing to 75 s."]}}